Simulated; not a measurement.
{"formula": "Li2SrNb2O7", "space_group": "Cmcm", "property": "orbital make-up of the electronic states", "method": {"name": "r²SCAN, with Löwdin's projections of the states", "program": "our DFT code", "known_error": "In our tests on 61 crystals, our DFT code and VASP agreed within 0.05 eV on a centre and 1 point on a share nine times in ten, but another choice of orbitals often changes a share by 10 to 60% of itself, and typically moves a centre by 0.1 eV, or by 0.3 for an early metal's d and 0.7 for a metal's p."}, "notes": ["Our DFT code projects the states on free atoms' orbitals, made orthogonal by Löwdin's method, and our own script averages over energy, so counts and shares are approximate.", "A shell's centre is the mean energy of the middle 80% of its filled states, over all its element's atoms, and its marks are the means around their 10% and 90% points. Its count includes its share of the bonds, so a formally empty shell has one too.", "What a shell has below the lowest energy that is counted, as in the 2s bands of N, O and F, is left out, so its count can be short.", "Energies are from the valence-band top, and states are counted down to −12 eV. A shell may have gaps between its marks, so its centre is a mean and needn't be a level. Weight in a distant band can pull a mark far out, and the centre too.", "The shares of the highest filled and the lowest empty state are means over any states that are degenerate with them. Those within 0.3 eV can differ, since a flatter band nearby can outweigh that state.", "The rest of the states lies in shells that aren't named, such as most elements' outer s, or in no orbital, as between the atoms. Most metals' empty p shells aren't projected on, so their neighbours' counts and shares take in part of that weight.", "The empty d shell of Sr is projected on for the shares, and not for the counts.", "The d shell of Sr is wide enough to take in part of the neighbours' states, so its weight in the filled states can be too high.", "The remaining notes are on the crystal's structure and ground state.", "The gap in r²SCAN is typically 20 to 30% too narrow, by our tests."], "structure": {"cell": {"a": 17.985, "b": 5.601, "c": 5.588}, "sites": [["Li", "8e", 0.2383, 0, 0], ["Sr", "4c", 0, 0.2445, 0.25], ["Nb", "8g", 0.1161, 0.7457, 0.25], ["O", "4c", 0, 0.7951, 0.25], ["O", "8e", 0.1168, 0, 0], ["O", "8e", 0.4046, 0, 0], ["O", "8g", 0.219, 0.7184, 0.25]], "relaxed_in": "r²SCAN", "starting_structure": "a measured one from the Crystallography Open Database"}, "values": {"filled_shells": {"Nb 4d": {"electrons_per_atom": 2.5, "centre_eV": -3.64, "lower_mark_eV": -4.9, "upper_mark_eV": -2.1}, "O 2p": {"electrons_per_atom": 5.0, "centre_eV": -2.11, "lower_mark_eV": -4.2, "upper_mark_eV": -0.5}}, "shares_within_0.3_eV_of_the_valence_band_top_percent": {"O 2p": 97, "Sr 4d": 1, "the rest": 1}, "shares_within_0.3_eV_of_the_conduction_band_bottom_percent": {"Nb 4d": 94, "O 2p": 4, "Sr 4d": 1, "the rest": 1}, "shares_of_the_highest_filled_state_percent": {"O 2p": 98, "Sr 4d": 1, "Nb 4d": 1, "the rest": 1}, "shares_of_the_lowest_empty_state_percent": {"Nb 4d": 96, "O 2p": 2, "Sr 4d": 2}}, "ground_state": {"method": "r²SCAN", "program": "our DFT code", "energy_above_hull_meV_per_atom": 6, "magnetic_order": "none"}, "run_times": {"this_property": ["Our DFT code, r²SCAN single point with density of states, 2 runs (24 atoms, 5×5×5 k-mesh, 1,210-point k-mesh for the density of states): 39 to 44 s each on 16 vCPUs (AMD EPYC).", "Of these, the runs added for the analysis of the shells (methods run: r²SCAN) used 12 vCPU-minutes.", "Of these, the runs added for the analysis of the band edges (methods run: r²SCAN) used 10 vCPU-minutes.", "A calculation may also rest on runs that weren't added for it."]}}